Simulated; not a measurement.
{"formula": "Sc6Ru7Al16", "space_group": "Fm-3m", "property": "phonon spectrum", "method": {"name": "harmonic phonons by finite displacements in r²SCAN", "program": "The DFT code for the forces and phonopy 4.13 for the interpolation, with our own scripts for the force constants and sums", "known_error": "In our tests on crystals that r²SCAN makes metals without moments, the entropy at 298 K was typically 2% from the measured one and at worst 13% too low (13 crystals), the highest optical frequency at Γ, without any longitudinal shift, typically 4% and at worst 14% (14), and the zone's boundary wasn't tested."}, "notes": ["The force constants are from frozen waves at 3 distinct wavevectors, on a superlattice that is at least 17 Å across.", "The electrons are smeared by 0.15 eV, which weakens any anomaly that comes from the Fermi surface.", "The sums over the modes are given whether or not the crystal survives to each temperature, and leave out anharmonicity, thermal expansion and the electrons' part.", "The k-points can move a metal's low modes far: in our tests a denser mesh raised one by half in one metal, and made a large imaginary one real in another.", "An instability that the Fermi surface causes between the calculated wavevectors could be missed, as could a weak one to a uniform strain.", "The Debye temperature is that of a Debye spectrum with the same mean frequency, and can lie far from the usual one, which rests on the sound waves.", "The dispersion's lines are in the reciprocal axes of the conventional cell, and run from Γ up to the wave that doubles the primitive cell. A point with * is interpolated, which is least sure for the lowest branches, and can make a real mode imaginary."], "structure": {"cell": {"a": 12.315}, "sites": [["Sc", "24e", 0.289, 0, 0], ["Ru", "4a", 0, 0, 0], ["Ru", "24d", 0, 0.25, 0.25], ["Al", "32f", 0.1205, 0.1205, 0.1205], ["Al", "32f", 0.3351, 0.3351, 0.3351]], "relaxed_in": "r²SCAN", "starting_structure": "a calculated one from the Materials Project"}, "values": {"has_imaginary_modes": false, "highest_frequency_cm-1": 386, "optical_frequencies_at_gamma_cm-1": [91, 91, 91, 124, 124, 124, 126, 126, 126, 127, 127, 141, 141, 141, 151, 151, 151, 158, 158, 160, 160, 160, 162, 181, 181, 181, 186, 186, 186, 186, 194, 194, 194, 205, 205, 205, 237, 245, 245, 245, 250, 250, 254, 260, 260, 260, 264, 264, 264, 270, 270, 270, 283, 283, 283, 284, 284, 284, 292, 292, 292, 297, 297, 299, 308, 308, 308, 333, 353, 353, 353, 361, 361, 361, 365, 365, 367, 367, 374, 374, 374, 381, 381, 381], "frequencies_at_zone_boundary_cm-1": {"X": [68, 99, 99, 103, 103, 115, 115, 118, 120, 120, 121, 127, 128, 128, 130, 132, 139, 139, 143, 143, 143, 149, 155, 157, 163, 165, 165, 171, 171, 172, 172, 178, 182, 194, 194, 194, 205, 205, 205, 224, 240, 251, 255, 256, 256, 257, 257, 258, 258, 260, 264, 264, 270, 272, 276, 276, 277, 277, 281, 282, 288, 288, 295, 296, 297, 297, 302, 302, 308, 318, 325, 345, 350, 352, 352, 355, 355, 368, 373, 375, 377, 382, 382, 384, 384, 386, 386], "L": [72, 72, 82, 82, 92, 115, 115, 119, 119, 122, 127, 127, 127, 129, 129, 142, 142, 146, 149, 149, 151, 151, 153, 155, 155, 165, 176, 176, 178, 178, 180, 182, 183, 183, 184, 197, 199, 211, 211, 222, 242, 252, 252, 253, 253, 258, 259, 259, 261, 264, 264, 264, 265, 272, 272, 274, 274, 276, 276, 286, 286, 292, 292, 292, 298, 298, 301, 301, 303, 321, 327, 350, 350, 352, 352, 356, 360, 372, 372, 373, 373, 380, 380, 380, 381, 381, 381]}, "dispersion_cm-1": {"(ζ, 0, 0)": {"ζ = 0": [0, 0, 0, 91, 91, 91, 124, 124, 124, 126, 126, 126, 127, 127, 141, 141, 141, 151, 151, 151, 158, 158, 160, 160, 160, 162, 181, 181, 181, 186, 186, 186, 186, 194, 194, 194, 205, 205, 205, 237, 245, 245, 245, 250, 250, 254, 260, 260, 260, 264, 264, 264, 270, 270, 270, 283, 283, 283, 284, 284, 284, 292, 292, 292, 297, 297, 299, 308, 308, 308, 333, 353, 353, 353, 361, 361, 361, 365, 365, 367, 367, 374, 374, 374, 381, 381, 381], "ζ = 1/2*": [59, 59, 77, 83, 96, 96, 117, 117, 122, 123, 125, 125, 126, 136, 136, 136, 140, 146, 146, 146, 150, 153, 153, 159, 161, 171, 172, 172, 180, 183, 183, 187, 187, 188, 190, 196, 204, 208, 208, 224, 247, 247, 252, 252, 252, 255, 258, 258, 259, 263, 266, 268, 268, 270, 270, 281, 281, 282, 282, 285, 285, 287, 290, 291, 291, 296, 304, 307, 307, 316, 330, 349, 352, 352, 353, 358, 358, 366, 369, 371, 376, 377, 379, 379, 381, 381, 383], "ζ = 1": [68, 99, 99, 103, 103, 115, 115, 118, 120, 120, 121, 127, 128, 128, 130, 132, 139, 139, 143, 143, 143, 149, 155, 157, 163, 165, 165, 171, 171, 172, 172, 178, 182, 194, 194, 194, 205, 205, 205, 224, 240, 251, 255, 256, 256, 257, 257, 258, 258, 260, 264, 264, 270, 272, 276, 276, 277, 277, 281, 282, 288, 288, 295, 296, 297, 297, 302, 302, 308, 318, 325, 345, 350, 352, 352, 355, 355, 368, 373, 375, 377, 382, 382, 384, 384, 386, 386]}, "(ζ, ζ, 0)": {"ζ = 0": [0, 0, 0, 91, 91, 91, 124, 124, 124, 126, 126, 126, 127, 127, 141, 141, 141, 151, 151, 151, 158, 158, 160, 160, 160, 162, 181, 181, 181, 186, 186, 186, 186, 194, 194, 194, 205, 205, 205, 237, 245, 245, 245, 250, 250, 254, 260, 260, 260, 264, 264, 264, 270, 270, 270, 283, 283, 283, 284, 284, 284, 292, 292, 292, 297, 297, 299, 308, 308, 308, 333, 353, 353, 353, 361, 361, 361, 365, 365, 367, 367, 374, 374, 374, 381, 381, 381], "ζ = 1/2*": [57, 80, 86, 89, 99, 106, 114, 117, 121, 121, 122, 122, 130, 131, 136, 139, 140, 142, 149, 149, 151, 153, 157, 159, 160, 162, 169, 173, 179, 179, 180, 182, 182, 187, 191, 196, 199, 208, 208, 226, 241, 250, 252, 255, 255, 257, 257, 259, 261, 262, 263, 266, 267, 268, 270, 275, 276, 283, 286, 286, 286, 287, 289, 291, 296, 298, 302, 302, 307, 320, 326, 349, 351, 352, 353, 355, 356, 370, 372, 375, 375, 379, 379, 380, 382, 383, 383], "ζ = 1": [68, 99, 99, 103, 103, 115, 115, 118, 120, 120, 121, 127, 128, 128, 130, 132, 139, 139, 143, 143, 143, 149, 155, 157, 163, 165, 165, 171, 171, 172, 172, 178, 182, 194, 194, 194, 205, 205, 205, 224, 240, 251, 255, 256, 256, 257, 257, 258, 258, 260, 264, 264, 270, 272, 276, 276, 277, 277, 281, 282, 288, 288, 295, 296, 297, 297, 302, 302, 308, 318, 325, 345, 350, 352, 352, 355, 355, 368, 373, 375, 377, 382, 382, 384, 384, 386, 386]}, "(ζ, ζ, ζ)": {"ζ = 0": [0, 0, 0, 91, 91, 91, 124, 124, 124, 126, 126, 126, 127, 127, 141, 141, 141, 151, 151, 151, 158, 158, 160, 160, 160, 162, 181, 181, 181, 186, 186, 186, 186, 194, 194, 194, 205, 205, 205, 237, 245, 245, 245, 250, 250, 254, 260, 260, 260, 264, 264, 264, 270, 270, 270, 283, 283, 283, 284, 284, 284, 292, 292, 292, 297, 297, 299, 308, 308, 308, 333, 353, 353, 353, 361, 361, 361, 365, 365, 367, 367, 374, 374, 374, 381, 381, 381], "ζ = 1/4*": [42, 42, 83, 89, 89, 91, 119, 120, 120, 123, 124, 124, 126, 137, 137, 140, 140, 146, 149, 149, 153, 153, 156, 156, 161, 169, 180, 180, 181, 182, 182, 185, 186, 187, 187, 198, 202, 208, 208, 227, 247, 248, 248, 252, 252, 254, 258, 258, 262, 263, 265, 268, 268, 269, 269, 279, 279, 280, 282, 285, 285, 288, 288, 291, 297, 300, 300, 305, 305, 317, 330, 351, 351, 354, 355, 355, 361, 369, 369, 371, 371, 377, 377, 377, 381, 381, 381], "ζ = 1/2": [72, 72, 82, 82, 92, 115, 115, 119, 119, 122, 127, 127, 127, 129, 129, 142, 142, 146, 149, 149, 151, 151, 153, 155, 155, 165, 176, 176, 178, 178, 180, 182, 183, 183, 184, 197, 199, 211, 211, 222, 242, 252, 252, 253, 253, 258, 259, 259, 261, 264, 264, 264, 265, 272, 272, 274, 274, 276, 276, 286, 286, 292, 292, 292, 298, 298, 301, 301, 303, 321, 327, 350, 350, 352, 352, 356, 360, 372, 372, 373, 373, 380, 380, 380, 381, 381, 381]}}, "density_of_states": {"bin_width_cm-1": 20, "percent_of_modes": [0, 0, 0, 1, 3, 4, 9, 9, 7, 7, 3, 2, 9, 11, 10, 4, 2, 7, 6, 5]}, "mean_frequency_cm-1": 235, "mean_frequency_by_element_cm-1": {"Sc": 186, "Ru": 160, "Al": 286}, "debye_temperature_of_the_mean_frequency_K": 451, "widest_gap_cm-1": 12, "branch_groups": [{"branches": 39, "range_cm-1": [0, 211], "kinetic_energy_percent": {"Ru": 48, "Sc": 36, "Al": 16}}, {"branches": 32, "range_cm-1": [222, 333], "kinetic_energy_percent": {"Al": 85, "Sc": 11}}, {"branches": 16, "range_cm-1": [345, 386], "kinetic_energy_percent": {"Al": 92}}], "zero_point_energy_meV_per_atom": 43.7, "vibrational_free_energy_meV_per_atom": {"50 K": 44, "100 K": 42, "200 K": 29, "298 K": 8, "600 K": -100, "1000 K": -302}, "vibrational_entropy_J_per_K_mol_atoms": {"50 K": 1.3, "100 K": 6.2, "200 K": 17.1, "298 K": 25.5, "600 K": 41.8, "1000 K": 54.3}, "isochoric_heat_capacity_J_per_K_mol_atoms": {"50 K": 3.6, "100 K": 11.3, "200 K": 19.5, "298 K": 22.2, "600 K": 24.2, "1000 K": 24.7}, "isochoric_specific_heat_at_298_K_J_per_g_K": 0.456, "mean_on_site_force_constant_N_per_m": {"Sc": 103, "Ru": 177, "Al": 139}, "rms_displacement_along_one_axis_at_298_K_Å": {"Sc": 0.084, "Ru": 0.068, "Al": 0.075}, "rms_displacement_along_one_axis_at_0_K_Å": {"Sc": 0.048, "Ru": 0.035, "Al": 0.05}}, "ground_state": {"method": "r²SCAN", "program": "dft", "energy_above_hull_meV_per_atom": 11, "magnetic_order": "none"}, "notes_on_the_results": {"notes": ["The zone's boundary is listed only where a wave doubles the cell. The softest mode there has 58% of its kinetic energy on Ru, 23% on Sc and 18% on Al, and moves the atoms mostly across the wavevector."]}, "run_times": {"this_property": ["r²SCAN single point, 28 runs: from 12 s (29 atoms, 6×6×6 k-mesh) to 3.0 min (58 atoms, 108 k-points) on 16 vCPUs (AMD EPYC), summing to 56 min.", "phonopy, phonon spectrum and thermal properties from given force constants (29 atoms): 3 s on 4 vCPUs (AMD EPYC).", "phonopy, phonon density of states from given force constants (29 atoms): 2 s on 4 vCPUs (AMD EPYC).", "phonopy, phonon dispersion from given force constants (29 atoms): 3 s on 4 vCPUs (AMD EPYC).", "Together these used 15 vCPU-hours."]}}